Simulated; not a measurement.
{"fragment": "SiH3SiH2SiH2", "formula": "Si3H7", "covered_by": "PF3*, 7 in the cell, or 4.4 a nm²", "face": "IrSi(011)", "about": "Part of a network of reactions for the thermal atomic layer deposition of IrSi on itself. The slab was cut from the crystal at rev-vdW-DF2's lattice (a = 5.556, b = 3.295, c = 6.265 Å), and is 7.4 Å thick, with its lowest 50% of atoms held and Si outermost. In rev-vdW-DF2 it had the lowest surface energy, by only 1 to 3%, of 38 endings of 9 low-index faces that aren't polar, each in its smallest cell, at chemical potentials midway between those of the film's equilibria with its two neighbouring solids. In rev-vdW-DF2's tests of this slab with Cl, CO and an adatom, a finer k-mesh than the energies' moved an energy of adsorption by up to 0.03 eV (1.6%), and more held layers by 0.07 eV (4.1%), where the percentages are of those energies' mean size.", "method": "Plane-wave PAW DFT in our DFT code. rev-vdW-DF2 made the structures and vibrations, from starts that learned potentials proposed, and r²SCAN+rVV10, optB88-vdW and RPBE are single points on those structures. optB88-vdW is close kin to rev-vdW-DF2, so their agreement shows little. RPBE has no dispersion, so it binds large fragments too weakly, to the slab and to each other. A star marks what is adsorbed. Energies are electronic, with no zero-point energy unless they say so. PET-MAD ran with D3 dispersion. The slab is Ir48Si48, with its lowest 48 atoms held, in a cell of 1.57 nm² by 27.5 Å, with a dipole correction. Its k-mesh is 2×2 shifted for structures and 2×2 shifted for energies, which are extrapolated from a Gaussian smearing of 0.2 eV. Each energy had a search for lower electronic states. rev-vdW-DF2's also tested for a magnet, and the other methods have spin only where it found one. In a bond or a structure the slab's atoms are marked (s) and the layer's (l), and z is from the slab's highest atom under the layer alone. Atoms count as bonded within 1.22 times the sum of their covalent radii plus 0.1 Å, and hollows of different stacking aren't told apart. Wavenumbers are with the slab held still, so by the reduced mass the stretch of a bond to one of its atoms is too low, by up to about half where that atom is much the lighter. The layer is held still too, so the stretch of a heavy atom's bond to one of its light atoms can be several times too low. The layer's copies are spectators, and whatever the equation names is added to them. Every structure has that same count, which stay whole on the slab but are arranged anew, and its energy is taken against the layer alone, as its own search arranged it, which needn't be the lowest way. What is added can squeeze the spectators into the rest of a small cell, which can cost more than on a wide face at this coverage. Only a metal atom that is added, bare or in a complex, may bond to spectators, and not if one of its ligands is their like. Any other bond to one counts as another species, and so as another step. Whether such a layer would form, or last at a process's temperature, isn't tested here.", "the_layer_alone_in_rev-vdW-DF2": {"copies_by_their_bonds": {"P to 1 Ir": 7}}, "known_errors": ["Against 9 binding energies of H, O and small molecules on Ru, Rh and Ir, derived from measurements, the mean absolute error was 0.33 eV (29% of the mean size) in rev-vdW-DF2, 0.49 (43%) in r²SCAN+rVV10, 0.33 (29%) in optB88-vdW and 0.29 (25%) in RPBE. In rev-vdW-DF2, all of them were too strong. RPBE's error is mostly that of NH₃ and two alkanes, which it binds too weakly or not at all. In rev-vdW-DF2, 7 differences between them of over 0.2 eV (0.61 on average) were 25% off, and 100% had the right sign. So rev-vdW-DF2 missed our pass mark (0.2 eV and 25%, with differences under 50% off and 85% right in sign). Trends between faces are barely tested. No measured case had a halogen, a precursor or a large ligand, or was on Mo or a compound.", "That check is of clean faces. Among spectators only two values were checked, water's binding among O on Ru and CO's barrier to burning among O on Rh (with 0.44 of a layer, against the measured 0.5), and the mean absolute error was 0.18 eV (20% of the mean size) in rev-vdW-DF2, 0.33 (37%) in r²SCAN+rVV10, 0.18 (21%) in optB88-vdW and 0.27 (30%) in RPBE. These are too few for a pass.", "A lower arrangement may exist. A fragment that is no step's reactant has seldom had such a start.", "Of 161 random states and tops on covered faces, a search twice as long from another seed found one lower by over 0.1 eV for 29 (18%), by 1.12 eV at most, and only a higher one for 25. It found one for 1 of the 2 that had none.", "In 14 random cases with no spin in the narrower cells, VASP's r²SCAN+rVV10 gave the saddles' heights over their two ends within 0.008 eV of this program's on average (1.0% of their mean size), and 0.04 eV at worst."], "search": "The learned potential PET-MAD relaxed 64 starts, and then 32 changes to the lowest. Some were set aside, as a spectator broke up (20 starts); a spectator rose out of contact with the slab (6 starts); it broke up (2 starts). Another learned potential relaxed the lowest again. DFT relaxed 5 of the proposed structures.", "reaction": "3 SiH4(g) → SiH3SiH2SiH2* + 2.5 H2(g)", "its_energy_eV": {"covered": {"rev-vdW-DF2": -0.65, "r²SCAN+rVV10": -1.03, "optB88-vdW": -0.52, "RPBE": 1.25, "range": "2.28 eV, 264% of their mean size (0.51 eV without RPBE)", "signs": "differ, but only by RPBE's"}, "clean": {"rev-vdW-DF2": -2.2, "r²SCAN+rVV10": -2.51, "optB88-vdW": -2.0, "RPBE": -0.97}}, "rise_from_the_clean_face_eV": {"rev-vdW-DF2": 1.54, "r²SCAN+rVV10": 1.48, "optB88-vdW": 1.48, "RPBE": 2.21, "range": "0.73 eV, 44% of their mean size (0.06 eV without RPBE)", "signs": "agree"}, "in_rev-vdW-DF2": {"bonded": "Si to 2 Ir and 1 Si; Si to 1 Ir and 1 Si; H to 1 Si", "bonded_on_the_clean_face": "Si to 2 Ir; Si to 1 Ir and 1 Si; H to 1 Si", "bonds_to_the_slab_Å": {"Si1–Ir(s)": [2.37, 2.38], "Si1–Si(s)": [2.91], "Si4–Ir(s)": [2.46], "Si4–Si(s)": [2.57], "H6–Si(s)": [1.73]}, "own_bonds_Å": {"Si1–H2": 1.49, "Si1–H3": 1.5, "Si1–Si4": 2.63, "Si4–H5": 1.48, "Si4–H6": 1.6, "Si4–Si7": 2.38, "Si7–H8": 1.49, "Si7–H9": 1.49, "Si7–H10": 1.49}, "bader_charge_e": 0.81, "bader_charges_e": {"Si1": 1.91, "Si4": 1.28, "Si7": 2.08}, "work_function_eV": {"the_layer_alone": 5.32, "with_it": 5.11}, "wavenumbers_cm-1": "70 99 146 178 181 216 232 316 359 425 442 497 512 515 628 674 735 748 841 914 921 931 1211 1637 2143 2150 2167 2174 2200 2288", "to_the_nearest_spectators_Å": ["H5–F(l) 2.09", "H6–F(l) 2.24", "Si7–F(l) 2.97"], "structure_Å": "Si1 0.00 0.00 1.30; H2 0.67 0.68 2.45; H3 -1.14 -0.73 1.95; Si4 1.81 -1.74 2.10; H5 3.10 -1.16 2.53; H6 2.34 -3.23 1.82; Si7 0.76 -2.09 4.21; H8 -0.60 -1.49 4.33; H9 0.73 -3.54 4.54; H10 1.69 -1.38 5.14; Ir(s) -0.53 0.91 -0.81; Ir(s) 1.46 -1.06 -0.24; Si(s) -2.49 -0.31 -0.18; Si(s) 2.27 -3.29 0.09; F(l) 4.92 -0.22 2.91; F(l) 2.54 -5.14 2.98; F(l) -1.08 -3.62 2.46"}, "doubts": ["Some of these results are doubtful; see the notes after them."], "notes_on_the_results": {"doubts": ["In rev-vdW-DF2 1 of 4 starts of SiH3SiH2SiH2* on the clean face didn't stay as they were. The lowest of those became SiH2SiH2* + SiH3*, 0.82 eV below the given state, which may be short-lived."]}, "run_times": ["a search for a fragment's layers with the learned potential PET-MAD (144 atoms): 4,819 s on 16 vCPUs (AMD EPYC).", "anneals by molecular dynamics, and relaxations with a learned potential, and not DFT (124 atoms): 102 s on one shared H100.", "relaxations with a learned potential, and not DFT, 2 runs (124 to 134 atoms): 1 to 2 s each on one shared H100.", "rev-vdW-DF2 relaxation of a slab in our DFT code, 10 runs (124 to 134 atoms): 164 to 431 s each on 16 vCPUs (AMD EPYC, Intel Xeon).", "rev-vdW-DF2 single point on a slab in our DFT code, with a search for lower electronic states, 4 runs (124 to 134 atoms): 40 to 1,029 s each on 16 vCPUs (AMD EPYC, Intel Xeon).", "a search for a fragment's poses with the learned potential PET-MAD (106 atoms): 821 s on 16 vCPUs (Intel Xeon).", "a search for a fragment's poses among spectators with the learned potential PET-MAD (134 atoms): 598 s on 16 vCPUs (Intel Xeon).", "r²SCAN+rVV10 single point on a slab in our DFT code, with a search for lower electronic states, 2 runs (124 to 134 atoms): 299 to 326 s each on 16 vCPUs (Intel Xeon).", "optB88-vdW single point on a slab in our DFT code, with a search for lower electronic states, 2 runs (124 to 134 atoms): 51 to 62 s each on 16 vCPUs (AMD EPYC, Intel Xeon).", "RPBE single point on a slab in our DFT code, with a search for lower electronic states, 2 runs (124 to 134 atoms): 37 to 89 s each on 16 vCPUs (AMD EPYC, Intel Xeon).", "rev-vdW-DF2 force constants of an adsorbate by finite differences in our DFT code, 2 runs (134 atoms): 734 to 1,285 s each on 16 vCPUs (AMD EPYC)."]}